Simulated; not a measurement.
{"formula": "BaAuSn3", "space_group": "I4mm", "property": "shifts of the vibrations at Γ with pressure", "method": {"name": "harmonic modes at Γ, from force constants by perturbation theory in r²SCAN, in cells with 2% less and more volume, with the shape and atoms relaxed", "program": "The DFT code, with our own scripts for the modes and their slopes", "known_error": "In our only test on a metal, Sb, the slope was nearly twice the measured one, while in 14 insulators without moments, half of 62 measured slopes, all under 10 cm⁻¹ per GPa, were met within 0.4."}, "notes": ["A Grüneisen parameter is −d ln ν/d ln V, and a slope is that times the frequency over the bulk modulus, both at zero pressure and 0 K.", "Under 50 cm⁻¹ neither a Grüneisen parameter nor a slope counts as a value, since a small error in the forces can change them much.", "In our tests, two codes' Grüneisen parameters differed by up to 0.15 for lines above 170 cm⁻¹, and mostly by up to 0.4 for those from 90 to 150, and none under 90 was compared. For a line near 90 cm⁻¹ that pressure softens fast, they were −5.9 and −4.4.", "In our tests on 20 non-magnetic metals in r²SCAN, 1.5 times the k-points along each axis changed the highest line's Grüneisen parameter by 3% or less in 18, and by 10 and 14% in the other two.", "The k-points can move a metal's low modes far: in our tests a denser mesh raised one by half in one metal, and made a large imaginary one real in another.", "The values leave out spin–orbit coupling."], "caution": "Some of these results are doubtful; see the notes after them.", "values": {"highest_mode_slope_cm-1_per_GPa": 5.7, "highest_mode_gruneisen_parameter": 1.9, "least_gruneisen_parameter_of_modes_from_50_cm-1": 1.7, "modes": [{"frequency_cm-1": 50, "symmetry": "E", "allowed_in": "Raman and infrared", "gruneisen_parameter": null, "slope_cm-1_per_GPa": null, "kinetic_energy_and_motion": "Au 45%, Sn 28%, Ba 27%"}, {"frequency_cm-1": 70, "symmetry": "A1", "allowed_in": "Raman and infrared", "gruneisen_parameter": 2.4, "slope_cm-1_per_GPa": 3.0, "kinetic_energy_and_motion": "Ba 69%, Au 24%"}, {"frequency_cm-1": 77, "symmetry": "E", "allowed_in": "Raman and infrared", "gruneisen_parameter": 1.8, "slope_cm-1_per_GPa": 2.5, "kinetic_energy_and_motion": "Ba 52%, Sn 46%"}, {"frequency_cm-1": 108, "symmetry": "B1", "allowed_in": "Raman", "gruneisen_parameter": 1.7, "slope_cm-1_per_GPa": 3.2, "kinetic_energy_and_motion": "Sn 100%"}, {"frequency_cm-1": 121, "symmetry": "A1", "allowed_in": "Raman and infrared", "gruneisen_parameter": 2.3, "slope_cm-1_per_GPa": 5.0, "kinetic_energy_and_motion": "Sn 47%, Au 44%"}, {"frequency_cm-1": 122, "symmetry": "E", "allowed_in": "Raman and infrared", "gruneisen_parameter": 2.0, "slope_cm-1_per_GPa": 4.5, "kinetic_energy_and_motion": "Sn 96%"}, {"frequency_cm-1": 141, "symmetry": "E", "allowed_in": "Raman and infrared", "gruneisen_parameter": 2.1, "slope_cm-1_per_GPa": 5.4, "kinetic_energy_and_motion": "Sn 78%, Au 22%"}, {"frequency_cm-1": 164, "symmetry": "A1", "allowed_in": "Raman and infrared", "gruneisen_parameter": 1.9, "slope_cm-1_per_GPa": 5.7, "kinetic_energy_and_motion": "Sn 95%"}], "bulk_modulus_GPa": 56, "percent_change_of_axes_for_1_percent_of_volume": {"a": 0.33, "c": 0.35}}, "structure": {"cell": {"a": 5.058, "c": 11.175}, "sites": [["Ba", "2a", 0, 0, 0], ["Au", "2a", 0, 0, 0.3547], ["Sn", "2a", 0, 0, 0.5992], ["Sn", "4b", 0, 0.5, 0.2479]], "relaxed_in": "r²SCAN", "starting_structure": "a measured one from the Crystallography Open Database"}, "ground_state": {"method": "r²SCAN", "program": "dft", "energy_above_hull_meV_per_atom": 0, "magnetic_order": "none"}, "notes_on_the_results": {"notes": ["If it's really a metal, free electrons largely hide the infrared lines.", "A separate calculation of its harmonic spectrum, by frozen waves, found no imaginary mode at its own wavevectors."]}, "run_times": {"this_property": ["r²SCAN relaxation in a fixed cell, 5 runs (5 atoms, 600 k-points): from 20 s (1 step) to 43 s (4 steps) on 4 vCPUs (AMD EPYC), summing to 2.9 min.", "r²SCAN DFPT Γ-point phonons with their ground state, 3 runs (5 atoms, 600 k-points): 5.2 to 6.0 min each on 16 vCPUs (AMD EPYC), summing to 16 min.", "Together these used 4.6 vCPU-hours."]}}